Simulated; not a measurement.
{"formula": "Ca3Cu9Al2", "space_group": "Immm", "property": "optical response and colour of a metal", "method": {"name": "r²SCAN", "program": "dft", "known_error": "In our tests on 21 metals, its reflectance near 633 nm missed the measured one by 4 percentage points in the median, but by 19 to 28 in copper, TiN and AuAl₂, and in an earlier test by 38 in VN."}, "notes": ["The spectrum is that of independent particles, without local fields or spin–orbit coupling. The free electrons' damping isn't calculated, but taken as 0.1 eV. The transitions between bands are smeared by 0.1 eV, and their lifetimes, which would smooth peaks and dips, are left out.", "A reflectance is a flat surface's at normal incidence, and the colour is that of its mirror reflection in daylight. They and ε are means over polarisations. The film is free-standing and has that mean ε, and the sunlight is AM1.5G. The sphere is far smaller than the wavelength, and a value for a range is a mean over photon energy.", "r²SCAN puts the filled d bands of Cu too high, so any transitions from them begin too low, in a true metal by some tenths of an eV.", "The lowest plasmon is taken as the first energy at which ε₁ rises through zero with an ε₂ under 2, or under 5 if that zero is sharp. The strongest peak of energy loss can lie far higher. Over 8 eV ε₁ often grazes zero, so the plasmon can be many eV wide, and another zero could have counted. Its energy hasn't been tested against measurement."], "caution": "The crystal's structure or ground state is in some doubt; see the notes after the results.", "structure": {"cell": {"a": 4.109, "b": 9.436, "c": 12.382}, "sites": [["Ca", "2a", 0, 0, 0], ["Ca", "4i", 0, 0, 0.2927], ["Cu", "2d", 0.5, 0, 0.5], ["Cu", "8l", 0, 0.2815, 0.1087], ["Cu", "8l", 0, 0.2986, 0.3068], ["Al", "4h", 0, 0.2046, 0.5]], "relaxed_in": "r²SCAN", "starting_structure": "a calculated one from the Alexandria database"}, "values": {"unscreened_plasma_energy_of_free_electrons_eV": 4.92, "least_unscreened_plasma_energy_over_polarisations_eV": 2.85, "polarisation_of_plasmon_and_onset": "along a", "lowest_plasmon_eV": 11.8, "interband_onset_eV": null, "reflectance_percent": {"450 nm": 56, "550 nm": 60, "633 nm": 70, "650 nm": 72}, "permittivity_at_633_nm": {"ε1": -9.6, "ε2": 9.0}, "interband_ε2": {"0.5 eV": 98, "0.75 eV": 50, "1 eV": 29, "1.25 eV": 19, "1.5 eV": 12, "2 eV": 8.6, "3 eV": 6.2, "5 eV": 5.2}, "plasmonic_quality_−ε1/ε2_at_633_nm": 1.1, "colour_CIELAB": {"L*": 83, "a*": 4, "b*": 5, "C*": 7}, "sunlight_absorbed_by_an_opaque_piece_percent": 29, "daylight_through_a_10_nm_film_percent": 40, "width_of_hyperbolic_range_eV": 0.0, "absorption_of_a_small_sphere_in_water_um2_per_um3": {"400 to 700 nm": 28, "700 to 1350 nm": 3.8}, "mean_interband_ε2_from_800_to_2500_nm": 36}, "ground_state": {"method": "r²SCAN", "program": "dft", "energy_above_hull_meV_per_atom": 62, "magnetic_order": "none"}, "notes_on_the_results": {"notes": ["The free electrons' plasma energy is 4.92 eV (5.9 along a, 2.9 along b and 5.4 along c). The plasmon is given for light polarised along a, where the crystal conducts best. With the transitions between bands, the lowest plasmon lies at 11.80 eV, where that polarisation's ε₁ rises through zero and ε₂, with the free electrons' part, is 0.87.", "For light polarised along a, the ε₂ of the transitions between bands is already over 1 at 0.3 eV, the lowest energy that is looked at, so no onset is given. A clear window, in which it stays under 1 just above the plasmon, is looked for only where the plasmon lies under 5 eV.", "At 633 nm, by axis, ε is −13 + 7.5i along a, −5.5 + 14i along b and −9.8 + 5.6i along c. Depending on the polarisation, it reflects 78% along a, 57% along b and 75% along c, a contrast of 21 points.", "The absorption of a small sphere of it in water has no strong, clear peak between 0.5 and 5 eV, but rises to 87 μm² per μm³ by 5 eV. The sphere's plasmon needs ε₁ near −3.5 and a small ε₂.", "From 4.52 eV to 5.06 eV, ε₁ is negative for one polarisation and positive for another. But to count as hyperbolic it has to be larger in size than ε₂ in both, and no such range is 0.05 eV wide. Within that stretch it comes nearest at 4.88 eV, where ε is −1.8 + 4.2i along a, 0.90 + 5.3i along b and −1.5 + 5.6i along c.", "The remaining notes are on the crystal's structure and ground state.", "The crystal's relaxation moved far from the starting structure."]}, "run_times": {"this_property": ["r²SCAN single point with independent-particle optics (14 atoms, 288 k-points, 144-point k-mesh for the optics, 192 bands, k·p interpolation between the k-points): 3.0 min on 4 vCPUs (Intel Xeon)."]}}